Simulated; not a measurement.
{"formula": "SrRu2Ga5", "space_group": "Immm", "property": "electric field gradients and quadrupole couplings", "method": {"name": "r²SCAN", "program": "dft", "known_error": "In our tests on 74 crystals, 83 quadrupole couplings of various elements lay typically 10% from the measured ones, and within 25% four times in five, though small ones can be far off."}, "notes": ["The gradients are for atoms at rest. Vzz is the tensor's principal value of largest size. A coupling is the size of eQVzz/h, for the isotope's tabulated quadrupole moment Q (Stone, IAEA, INDC(NDS)-0833, 2021). A site's number counts its element's sites in the structure's order."], "caution": "Some of these results are doubtful; see the notes after them.", "values": {"sites": {"Sr": {"Vzz_1e21_V_per_m2": 4.96, "asymmetry": 0.16, "isotope": "87Sr", "quadrupole_coupling_size_MHz": 36.6, "highest_NQR_line_MHz": 6.09}, "Ru": {"Vzz_1e21_V_per_m2": -5.16, "asymmetry": 0.83, "isotope": "101Ru", "quadrupole_coupling_size_MHz": 57.4, "highest_NQR_line_MHz": 15.6}, "Ga1": {"Vzz_1e21_V_per_m2": -18.4, "asymmetry": 0.22, "Vzz_axis": "along c (towards a neighbouring Ru)", "isotope": "69Ga", "quadrupole_coupling_size_MHz": 76.0, "highest_NQR_line_MHz": 38.3}, "Ga2": {"Vzz_1e21_V_per_m2": 6.3, "asymmetry": 0.73, "Vzz_axis": "along c", "isotope": "69Ga", "quadrupole_coupling_size_MHz": 26.1, "highest_NQR_line_MHz": 14.1}}}, "structure": {"cell": {"a": 3.986, "b": 7.122, "c": 10.48}, "sites": [["Sr", "2a", 0, 0, 0], ["Ru", "4j", 0.5, 0, 0.2707], ["Ga", "2d", 0.5, 0, 0.5], ["Ga", "8l", 0, 0.1965, 0.347]], "relaxed_in": "r²SCAN", "starting_structure": "a calculated one from the Alexandria database"}, "ground_state": {"method": "r²SCAN", "program": "dft", "energy_above_hull_meV_per_atom": 114, "magnetic_order": "none"}, "notes_on_the_results": {"notes": ["By Löwdin's projections, Ga1's p orbital along the axis of Vzz holds 0.82 electrons, and the two across it 0.59 each on average; Ga2's p orbital along the axis of Vzz holds 0.62 electrons, and the two across it 0.69 each on average. These counts move charge from anions to cations, so they compare only between sites with like neighbours, and to about 0.03 electron. In our tests such counts followed large changes of a gradient, but not always those of about 10%.", "At Sr and Ru, a coarser mesh of k-points may change the gradient by up to a quarter, or by 0.04 × 10²¹ V/m² where it is small.", "Where the asymmetry is near 1, Vzz's sign and axis say little."]}, "run_times": {"this_property": ["r²SCAN single point with electric field gradients, 2 runs (8 atoms): 10 s (1,296 k-points) and 18 s (3,072 k-points) on 16 vCPUs (Intel Xeon).", "r²SCAN single point (8 atoms, 640 k-points): 42 s on 4 vCPUs (Intel Xeon).", "Together these used 10 vCPU-minutes."]}}